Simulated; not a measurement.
{"formula": "CaPdZnAl", "space_group": "R3m", "property": "optical response and colour of a metal", "method": {"name": "r²SCAN", "program": "dft", "known_error": "In our tests on 21 metals, its reflectance near 633 nm missed the measured one by 4 percentage points in the median, but by 19 to 28 in copper, TiN and AuAl₂, and in an earlier test by 38 in VN."}, "notes": ["The spectrum is that of independent particles, without local fields or spin–orbit coupling. The free electrons' damping isn't calculated, but taken as 0.1 eV. The transitions between bands are smeared by 0.1 eV, and their lifetimes, which would smooth peaks and dips, are left out.", "A reflectance is a flat surface's at normal incidence, and the colour is that of its mirror reflection in daylight. They and ε are means over polarisations. The film is free-standing and has that mean ε, and the sunlight is AM1.5G. The sphere is far smaller than the wavelength, and a value for a range is a mean over photon energy. The dip is the lowest clear local minimum from 390 to 750 nm, and its place is only rough.", "The lowest plasmon is taken as the first energy at which ε₁ rises through zero with an ε₂ under 2, or under 5 if that zero is sharp. The strongest peak of energy loss can lie far higher."], "structure": {"cell": {"a": 4.36, "c": 15.293}, "sites": [["Ca", "3a", 0, 0, 0], ["Pd", "3a", 0, 0, 0.1913], ["Zn", "3a", 0, 0, 0.8044], ["Al", "3a", 0, 0, 0.5184]], "relaxed_in": "r²SCAN", "starting_structure": "a calculated one from the Alexandria database"}, "values": {"unscreened_plasma_energy_of_free_electrons_eV": 5.99, "least_unscreened_plasma_energy_over_polarisations_eV": 3.46, "polarisation_of_plasmon_and_onset": "across c", "lowest_plasmon_eV": 3.26, "interband_onset_eV": null, "width_of_clear_window_above_plasmon_eV": 0.0, "reflectance_percent": {"450 nm": 51, "550 nm": 61, "633 nm": 71, "650 nm": 72}, "permittivity_at_633_nm": {"ε1": -9.1, "ε2": 6.6}, "dip_in_reflectance": {"wavelength_nm": 480, "reflectance_percent": 45}, "interband_ε2": {"0.5 eV": 34, "0.75 eV": 24, "1 eV": 19, "1.25 eV": 11, "1.5 eV": 11, "2 eV": 5.8, "3 eV": 3.5, "5 eV": 5.2}, "plasmonic_quality_−ε1/ε2_at_633_nm": 1.4, "colour_CIELAB": {"L*": 82, "a*": 6, "b*": 11, "C*": 13}, "sunlight_absorbed_by_an_opaque_piece_percent": 32, "daylight_through_a_10_nm_film_percent": 53, "width_of_hyperbolic_range_eV": 0.0, "absorption_of_a_small_sphere_in_water_um2_per_um3": {"400 to 700 nm": 42, "700 to 1350 nm": 4.6}, "mean_interband_ε2_from_800_to_2500_nm": 19}, "ground_state": {"method": "r²SCAN", "program": "dft", "energy_above_hull_meV_per_atom": 57, "magnetic_order": "none"}, "notes_on_the_results": {"notes": ["The free electrons' plasma energy is 5.99 eV (6.9 across c and 3.5 along c). The plasmon is given for light polarised across c, where the crystal conducts best. With the transitions between bands, the lowest plasmon lies at 3.26 eV, where that polarisation's ε₁ rises through zero and ε₂, with the free electrons' part, is 2.6. With such a loss a zero counts only if its width is under a fifth of its energy, and this one's width is 0.47 eV. By axis, the lowest plasmons are: 3.26 eV across c and none under 8 eV (a zero at 1.20 eV is too damped) along c.", "Up to 8 eV, the mean ε₂ of the transitions between bands has a local peak of 8.1 at 4.2 eV. For light polarised across c, the ε₂ of the transitions between bands is already over 1 at 0.3 eV, the lowest energy that is looked at, so no onset is given. It is over 1 at the plasmon, so no clear window, in which it would stay under 1, opens there.", "At 633 nm, by axis, ε is −12 + 5.3i across c and −3.8 + 9.1i along c. Depending on the polarisation, it reflects 80% across c and 51% along c, a contrast of 29 points.", "Between 0.5 and 5 eV, a small sphere of it in water absorbs with its most prominent peak at 3.03 eV, where its cross-section for each volume is 91 μm² per μm³ and ε is −2.8 + 2.6i for the polarisation that absorbs most. The sphere's plasmon needs ε₁ near −3.5 and a small ε₂.", "From 4.28 eV to 5.65 eV, ε₁ is negative for one polarisation and positive for another, and that is the widest of several such stretches. But to count as hyperbolic it has to be larger in size than ε₂ in both, and no such range is 0.05 eV wide. Within that stretch it comes nearest at 5.40 eV, where ε is −2.6 + 4.4i across c and 2.1 + 4.4i along c."]}, "run_times": {"this_property": ["r²SCAN single point with independent-particle optics (4 atoms, 700 k-points, 175-point k-mesh for the optics, 58 bands, k·p interpolation between the k-points): 39 s on 4 vCPUs (AMD EPYC)."]}}